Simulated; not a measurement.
{"formula": "VS2", "space_group": "Fmm2", "property": "dielectric response", "method": {"name": "r²SCAN+U+rVV10 (U = 1 eV on V) finite displacements for the vibrations and the Born charges, by forces and Berry phases, and PBEsol+U (U = 2.4 eV on V) perturbation theory for the electronic permittivity, at 0 K, in its magnetic order", "program": "dft", "known_error": "In our tests on magnetic insulators, nearly all with a U, PBEsol's electronic permittivity on its own structures was typically 17% above the measured one (17 crystals, whose mean errors ran from 5 to 40%), and in CrN, where it stood in as it does here, both permittivities were about 35% above those of one measured film, but no tested crystal was made of layers or chains."}, "notes": ["The indices and the reflectance, at normal incidence, hold well below the gap and above the vibrations, and the polarisability is by Clausius and Mossotti's relation. A single permittivity is a mean over directions, and the single index and the reflectance follow from the mean electronic permittivity. The principal indices are listed lowest first, and the birefringence is their spread.", "Tensors have x along a and y in the plane of a and b, and a Born tensor is that of the atom at its site's listed position, with a row for each direction of the field.", "The listed frequencies are harmonic, at Γ and transverse, with each degenerate set given once. Stability away from Γ wasn't calculated.", "The remaining notes are on the crystal's structure and ground state.", "r²SCAN+rVV10 can choose the wrong magnetic order, or give one to a crystal that really has none."], "caution": "Some of these results are doubtful; see the notes after them.", "structure": {"cell": {"a": 3.181, "b": 12.305, "c": 5.487}, "sites": [["V", "4a", 0, 0, 0], ["S", "8c", 0, 0.1203, 0.3336]], "relaxed_in": "r²SCAN+rVV10", "starting_structure": "a calculated one from the Open Quantum Materials Database"}, "values": {"static_permittivity": 16.7, "electronic_permittivity": 16.6, "ionic_permittivity": 0.09, "refractive_index": 4.07, "principal_refractive_indices": [2.693, 4.595, 4.621], "birefringence": 1.929, "reflectance_below_the_gap": 0.367, "electronic_polarisability_Å3_per_formula_unit": 10.8, "static_permittivity_tensor": [[21.5, 0, 0], [0, 7.28, 0], [0, 0, 21.2]], "electronic_permittivity_tensor": [[21.4, 0, 0], [0, 7.25, 0], [0, 0, 21.1]], "born_charges_e": [{"site": "V", "mean": 0.59, "tensor": [[0.68, 0, 0], [0, 0.42, 0], [0, 0, 0.67]]}, {"site": "S", "mean": -0.29, "tensor": [[-0.34, 0, 0], [0, -0.21, 0.03], [0, -0.03, -0.33]]}], "infrared_active_frequencies_cm-1": [209, 355, 355, 390, 450], "permittivity_that_each_adds": [0.0, 0.04, 0.04, 0.0, 0.01], "other_optical_frequencies_cm-1": [220], "highest_polar_longitudinal_frequency_cm-1": 451}, "measured": ["Measured on VS2 (P-3m1): highest zone-centre phonon 390 cm⁻¹ (powder, 5 K, far-infrared absorption in a CsI pellet)."], "ground_state": {"method": "r²SCAN+rVV10", "program": "dft", "energy_above_hull_meV_per_atom": 18, "magnetic_order": "antiferromagnetic"}, "notes_on_the_results": {"notes": ["In r²SCAN+rVV10 the gap is under 0.3 eV, so the crystal was relaxed again in r²SCAN+U+rVV10, with a U of 1 eV on V. These results are for that crystal, and the structure that is given is the one from which it began. The new cell is 0.9% larger, and its gap on the k-mesh is 0.32 eV.", "Perturbation theory here doesn't take r²SCAN with spin, so the electronic permittivity is PBEsol+U's, on the same structure. HSE06 gave no electronic permittivity. The response to a field didn't converge with the k-points of our usual mesh, and no finer one was run. So PBEsol stood in for HSE06, with a U of 2.4 eV on V. In our tests PBEsol+U's value was 8 to 34% above HSE06's in seven magnets, and 81% in one with a narrow gap, so it doesn't compare well with another crystal's in HSE06.", "Light that passes straight through the layers has indices of 4.595 and 4.621, which differ by 0.026.", "For a field straight across the layers the static permittivity is 7.28. Of the 0.09 that the ions add to the mean permittivity, 0.04 comes from the vibration at 355 cm⁻¹ (kinetic energy 56% V and 44% S), 0.04 from that at 355 cm⁻¹ (56% V and 44% S) and 0.01 from that at 450 cm⁻¹ (56% V and 44% S). The polar vibrations' mean frequency, weighted by what each adds and taken over inverse squares, is 362 cm⁻¹.", "The lowest optical vibration's kinetic energy is 100% S, and the highest one's 56% V and 44% S.", "In this method a strain lowers the structure's energy, so it is mechanically unstable, and these values are for it undistorted.", "With so narrow a gap the electronic permittivity can be far off.", "For comparison, the crystal was relaxed again and calculated wholly in PBEsol, with a U of 2.4 eV on V, without dispersion forces. Against the new cell's, its volume there is 0.5% smaller. Its gap on the k-mesh is then 0.44 eV. That gives a mean electronic permittivity of 15.68 and a static one of 15.8, with the lowest vibration at 214 cm⁻¹. That relaxation, and any run in PBEsol with phonons or Berry phases, count in this record's times, but not in its values.", "A separate calculation in HSE06, on the structure that is given, and free to go on to a finer k-mesh, gave a mean electronic permittivity of 14.46.", "The remaining notes are on the crystal's structure and ground state.", "The crystal's relaxation moved far from the starting structure.", "Calculated moments can open a gap as narrow as this crystal's in one that is really a metal, as r²SCAN's do in TaSe₂, though a real gap may also be wider."]}, "run_times": {"this_property": ["r²SCAN+U+rVV10 single point, 6 runs (6 atoms, spin-polarised): from 7 s (48 k-points, light settings) to 18 s (384 k-points) on 4 vCPUs (AMD EPYC), summing to 59 s.", "r²SCAN+U+rVV10 relaxation, 2 runs (6 atoms, spin-polarised): 10 s (432 k-points, 3 steps) and 12 s (200 k-points, 7 steps) on 16 vCPUs (AMD EPYC).", "r²SCAN+U+rVV10 search for the lowest filling of the orbitals (6 atoms, 30 k-points, spin-polarised, light settings): 14 s on 4 vCPUs (AMD EPYC).", "r²SCAN+U+rVV10 single point with band energies, 2 runs (6 atoms, 432 k-points, spin-polarised): 9 s (bands at 37 k-points) and 18 s (bands at 242 k-points) on 16 vCPUs (AMD EPYC).", "r²SCAN+U+rVV10 single point with band energies (6 atoms, 432 k-points, bands at 10 k-points, spin-polarised): 18 s on 4 vCPUs (AMD EPYC).", "r²SCAN+U+rVV10 finite-difference Γ-point phonons with their ground state (6 atoms, 432 k-points, spin-polarised): 88 s on 16 vCPUs (AMD EPYC).", "r²SCAN+U+rVV10 single point with Berry-phase polarisation, 3 runs (6 atoms, 432 k-points, spin-polarised): 22 to 27 s each on 4 vCPUs (AMD EPYC), summing to 73 s.", "r²SCAN+U+rVV10 single point with Berry-phase polarisation, 5 runs (6 atoms, 432 k-points, spin-polarised): 12 to 22 s each on 16 vCPUs (AMD EPYC), summing to 84 s.", "HSE06 single point (6 atoms, 96 k-points, spin-polarised): 89 s on 16 vCPUs (AMD EPYC).", "HSE06 DFPT permittivity and Born charges with their ground state (6 atoms, 96 k-points, spin-polarised): 15 min on 32 vCPUs (AMD EPYC).", "PBEsol+U single point, 12 runs (6 atoms, spin-polarised): from 6 s (48 k-points, light settings) to 16 s (432 k-points) on 4 vCPUs (AMD EPYC), summing to 1.7 min.", "PBEsol+U search for the lowest filling of the orbitals, 3 runs (6 atoms, 30 k-points, spin-polarised, light settings): 4 to 5 s each on 4 vCPUs (AMD EPYC), summing to 13 s.", "PBEsol+U single point with band energies, 2 runs (6 atoms, 432 k-points, bands at 242 k-points, spin-polarised): 13 to 16 s each on 16 vCPUs (AMD EPYC).", "PBEsol+U single point with band energies, 4 runs (6 atoms, 432 k-points, spin-polarised): from 13 s (bands at 10 k-points) to 16 s (bands at 37 k-points) on 4 vCPUs (AMD EPYC), summing to 59 s.", "PBEsol+U DFPT permittivity and Born charges with their ground state (6 atoms, 432 k-points, 900-point k-mesh for the density and further k-points of its own for the field's response, spin-polarised): 51 s on 16 vCPUs (AMD EPYC).", "PBEsol+U relaxation (6 atoms, 200 k-points, spin-polarised, 8 steps): 31 s on 4 vCPUs (AMD EPYC).", "PBEsol+U relaxation (6 atoms, 432 k-points, spin-polarised, 4 steps): 15 s on 16 vCPUs (AMD EPYC).", "PBEsol+U DFPT Γ-point phonons, permittivity and Born charges with their ground state (6 atoms, 432 k-points, further k-points of its own for the field's response, spin-polarised): 45 s on 16 vCPUs (AMD EPYC).", "Together these used 10 vCPU-hours."]}}